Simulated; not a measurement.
{"formula": "FeCoPt6", "space_group": "P4/mmm", "property": "magnetocrystalline anisotropy and orbital moments", "method": {"name": "r²SCAN with spin–orbit coupling, in the projected form, by second variation, summed by tetrahedra", "program": "dft", "known_error": "On 20 ferromagnetic metals in our tests, given their measured structures and orders, it had the measured easy direction for 16 and the anisotropy constant within a factor of two for 10, but another order can reverse its sign. r²SCAN has no unique form for spins that can tilt. On 60 random magnets with small cells, in the DFT code but with smearing, older PAW data and coarser k-meshes, the spin–orbit part in its multicollinear form, which we trust less, differed from the projected form's by a median of 21%, and had the other sign for 6. In the projected form, second variation came within 10% of self-consistent runs for 56 of the 58 of those that had both."}, "notes": ["The anisotropy is for 0 K, and includes the dipolar energy. We haven't tested the orbital moments against measurements.", "An element's sites are numbered as they come in the structure.", "The remaining notes are on the crystal's structure and ground state.", "r²SCAN puts the magnetic metals Cr, Fe and Co too low in energy beside many of their compounds, so one that has been made can seem unstable, most of all where that element is among its competing phases.", "r²SCAN can give a metal moments that are too large, or that the real one lacks, and can choose the wrong order."], "caution": "Some of these results are doubtful; see the notes after them.", "structure": {"cell": {"a": 3.872, "c": 7.765}, "sites": [["Fe", "1a", 0, 0, 0], ["Co", "1b", 0, 0, 0.5], ["Pt", "1c", 0.5, 0.5, 0], ["Pt", "1d", 0.5, 0.5, 0.5], ["Pt", "4i", 0, 0.5, 0.2497]], "relaxed_in": "r²SCAN", "starting_structure": "a calculated one from the Alexandria database"}, "values": {"anisotropy_constant_MJ_per_m3": 0.16, "anisotropy_energy_meV_per_magnetic_atom": 0.06, "easy_axis": "a", "hard_axis": "b", "direction_is_clear_of_the_k_point_error": true, "orbital_moments_μB": {"spins along a": {"Fe": 0.041, "Co": 0.034, "Pt3": 0.009}, "spins along c": {"Fe": 0.044, "Co": 0.042, "Pt3": 0.009}}}, "ground_state": {"method": "r²SCAN", "program": "dft", "energy_above_hull_meV_per_atom": 2, "magnetic_order": "antiferromagnetic"}, "notes_on_the_results": {"notes": ["In the calculated order, spins are opposed in half of the Co–Co pairs at 3.87 Å and in half of the Fe–Fe pairs at 3.87 Å. The real crystal's pattern can be another.", "Spin–orbit coupling is added to the collinear state by second variation. In r²SCAN the spin moments within atomic spheres are Fe ±3.58; Co ±2.36; Pt3 ±0.12 and 0.00 μB. The magnetic atoms are taken to be those of Fe and Co.", "The easiest direction is a. Spins along c cost 0.060 meV per magnetic atom more, and along b, the hardest, 0.684. The barrier between the first two is K = 0.164 MJ/m³, to within about 0.055 from the k-points and how they are summed. The order has less symmetry than the crystal, and this is for the domain whose spins are reversed by the shortest step along b and kept by that along a.", "In meV per magnetic atom, the energy along c less that along a is made of +0.059 from spin–orbit coupling in second variation with smearing, +0.000 from removing the smearing and +0.001 from the dipolar fields between the atoms (without a sample's shape). Half the change in each element's spin–orbit energy is Fe +0.000, Co −0.128, Pt +0.165. That splits what two elements cause together equally between them, and would add up to the first part if second order were exact.", "Orbital moments are means over a site's atoms, projected on orthogonalised (Löwdin) atomic orbitals, in second variation, and positive where parallel to the atom's spin.", "The elements' parts nearly cancel, so second variation may be far off a self-consistent result.", "The dipolar part is summed over the spin density of the run without spin–orbit coupling. It leaves out each atom's field on itself, taking an atom to be all the points that lie nearest to it.", "In its projected form, r²SCAN sees the spin density only along the direction that is being tested, so a tilt of the spins away from that direction has no exchange field.", "The finest k-mesh has 6,750 points. The directions' energies are summed on it by tetrahedra, which have no smearing but converge more slowly with the k-mesh. The density, the spin and orbital moments and the elements' shares have a Gaussian smearing of 0.1 eV. The PAW data and the cutoff, of 627 eV, are the defaults of the DFT code.", "The remaining notes are on the crystal's structure and ground state.", "In its magnetic order, a distortion strains the crystal by up to 0.2% and shifts atoms by up to 0.02 Å, which is averaged out in the structure that is given."]}, "run_times": {"this_property": ["r²SCAN single point (16 atoms, 250 k-points, spin-polarised): 65 s on 8 vCPUs (Intel Xeon).", "NumPy and SciPy, dipolar sum over the spin density: 9 s on 8 vCPUs (Intel Xeon).", "r²SCAN single point with force-theorem magnetic anisotropy, continued from the converged state, 2 runs (16 atoms, 250 k-points, spin-polarised): 10 min (2,000-point k-mesh for the non-self-consistent bands) and 26 min (6,750-point k-mesh for the non-self-consistent bands) on 8 vCPUs (Intel Xeon).", "Together these used 5.0 vCPU-hours."]}}